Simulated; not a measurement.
{"formula": "GaN", "space_group": "F-43m", "property": "doping limits", "method": {"name": "r²SCAN supercells of the charged native defects, at one k-point, corrected for their size, and set against HSE06's band edges", "program": "VASP 6.6.1, with our DFT code for the band edges and the permittivity, and pydefect 0.10.1 for the correction", "known_error": "Where two crystals' limits differed by 0.75 eV or more, the one with the lower value had reached the higher measured carrier density in 26 of 26 p-type pairs, mostly against three oxides, and 36 of 47 n-type ones, and in wide gaps the limits can be too hopeful by 0.7 eV or more."}, "notes": ["The limits are from vacancies of Ga and N; interstitial Ga and N; the antisites N on Ga and Ga on N. Net charges are in brackets, with any spin. With its electrons paired, each is taken at its usual charges, or, if it has none, at growing charges of both signs, up to one that is too great for it, and beyond 4 only as far as its ions' full charges lead. Unpaired electrons are tried where one of those states has a level for them. A listed state needn't be the defect's stable one anywhere in the gap, and at a high charge may include carriers that the host traps beside it. The supercell has 54 atoms, and its images lie 9.5 Å apart. There, at one mean-value k-point, away from Γ, VASP relaxed 75 defect structures with PBEsol, and then, with r²SCAN, each defect's best at each charge that it held. A relaxation stops, often at its first step in the second functional, once it is predicted to gain under 4 meV more in the first or 8 meV in the second, and that gain is counted. One that runs out of steps may have up to 50 meV left. The size correction (after Kumagai and Oba) uses a static permittivity of 9.9.", "A limit is the Fermi level at which the first of these native defects costs nothing, and says nothing of whether a dopant dissolves or is shallow.", "The remaining notes are on the crystal's structure and ground state.", "The gap in r²SCAN is typically 20 to 30% too narrow, by our tests."], "structure": {"cell": {"a": 4.498}, "sites": [["Ga", "4a", 0, 0, 0], ["N", "4c", 0.25, 0.25, 0.25]], "relaxed_in": "r²SCAN", "starting_structure": "a calculated one from the Open Quantum Materials Database"}, "values": {"host_band_gap_eV": 3.0, "p_type_limit_above_valence_band_eV": 0.06, "n_type_limit_below_conduction_band_eV": -1.53, "growth_for_these_limits": "the best for each doping"}, "ground_state": {"method": "r²SCAN", "program": "our DFT code", "energy_above_hull_meV_per_atom": 7, "magnetic_order": "none"}, "repeats": [{"of": "the study of doping limits", "report": ["With r²SCAN, our DFT code recomputed the defects that set a limit in VASP, or come within 0.15 eV of that, on VASP's structures, with its own PAW files and elemental energies. The conditions of growth, the permittivity and HSE06's shift of the band edges weren't recomputed. Our DFT code's orbitals weren't examined, so VASP's runs decide which states count, and which of them move with a band edge. VASP's values are in brackets. Counted from its band edge into the gap, the p-type limit is 0.10 eV (0.06) and the n-type limit is −1.54 eV (−1.53)."], "run_times": {"this_calculation": ["Our DFT code, r²SCAN single point, 4 runs (1 k-point): from 9 s (53 atoms, charged cell) to 22 s (53 atoms, spin-polarised, charged cell) on 4 vCPUs (AMD EPYC), summing to 59 s.", "pydefect, finite-size charge corrections, 3 runs: 2 to 3 s each on 4 vCPUs (Intel Xeon), summing to 8 s.", "Together these used 4.5 vCPU-minutes."]}}], "notes_on_the_results": {"notes": ["Aligned by the mean electrostatic potential, HSE06's valence-band top lies 0.56 eV below r²SCAN's, and its conduction-band bottom 0.29 eV above r²SCAN's, whose gap is 2.15 eV with the supercell's settings. The chemical potentials are bounded by the crystal's competing phases, calculated in our DFT code with r²SCAN at 0 K, and by N₂ at 1000 K and 1 bar, with free energies from CODATA and the NIST-JANAF tables. Any lower form of its own formula is ignored.", "p-type limit: 0.06 eV, counted from the valence-band top into the gap. With the Fermi level there, the N vacancy (3+) costs nothing. The mean of this limit and that from DD-RSH-CAM's edge is too near zero to tell whether p-type doping is hindered. This is in the growth that favours p-type doping most, with chemical potentials, counted from the elements at 0 K, of −0.26 eV for Ga and −1.03 eV for N, in equilibrium with N₂ gas at 1000 K and 1 bar.", "In that growth, with the Fermi level at the valence-band top, the formation energies, in the order in which the donors would pin it, are −0.18 eV for the N vacancy (3+), −0.04 eV for the N vacancy (2+, spin 1/2), 0.25 eV for the N vacancy (+), 1.21 eV for interstitial Ga (3+), 1.62 eV for Ga on N (4+), 2.70 eV for Ga on N (3+, spin 1/2), 4.08 eV for interstitial N (3+), 3.45 eV for Ga on N (2+, spin 1), 3.74 eV for interstitial N (2+, spin 1/2), 4.20 eV for interstitial Ga (2+, spin 1/2), 6.78 eV for N on Ga (2+), 4.10 eV for interstitial N (+, spin 1), 4.80 eV for Ga on N (+, spin 3/2), 7.49 eV for N on Ga (+, spin 1/2) and 7.55 eV for interstitial Ga (+). Where a defect costs more at a greater charge, by these energies it never takes that charge with the Fermi level in the gap. Around the N vacancy (3+), its 4 nearest Ga (at first 1.95 Å away) move about 0.35 Å outwards.", "n-type limit: −1.53 eV, counted from the conduction-band bottom into the gap, and so inside the band. Only with the Fermi level there would the Ga vacancy (3−) cost nothing. This is in the growth that favours n-type doping most, with chemical potentials, counted from the elements at 0 K, of 0.00 eV for Ga and −1.29 eV for N, in equilibrium with elemental Ga.", "In that growth, with the Fermi level at the conduction-band bottom, the formation energies, in the order in which the acceptors would pin it, are 4.60 eV for the Ga vacancy (3−), 5.60 eV for the N vacancy (3−), 4.14 eV for the N vacancy (2−, spin 1/2), 4.94 eV for the Ga vacancy (2−, spin 1/2), 3.02 eV for the N vacancy (−), 9.21 eV for interstitial N (3−), 12.66 eV for N on Ga (4−), 6.85 eV for Ga on N (2−), 10.47 eV for N on Ga (3−, spin 1/2), 8.32 eV for interstitial N (2−, spin 1/2), 9.91 eV for N on Ga (2−), 6.15 eV for Ga on N (−, spin 1/2), 6.27 eV for interstitial N (−) and 9.04 eV for N on Ga (−, spin 1/2). Where a defect costs more at a greater charge, by these energies it never takes that charge with the Fermi level in the gap. Around the Ga vacancy (3−), its 4 nearest N (at first 1.95 Å away) move about 0.1 Å outwards.", "HSE06 often falls short in a gap this wide. DD-RSH-CAM, a hybrid whose exact exchange follows the crystal's screening in r²SCAN, puts the band edges 3.4 eV apart, by our DFT code and without spin–orbit coupling. With its edges in place of HSE06's, the same defects would give a p-type limit of 0.44 eV and an n-type limit of −1.50 eV. In our tests on four oxides and nitrides, published n-type limits lay within about 0.2 eV of DD-RSH-CAM's, and three p-type ones between the two hybrids'.", "N on Ga (4+), N on Ga (3+), Ga on N (6+) and Ga on N (5+) are left out, since each doesn't hold that charge here, and takes electrons from the valence band or from distant atoms. N on Ga (6−), N on Ga (5−), Ga on N (4−) and Ga on N (3−) are left out, since each doesn't hold that charge here, and gives electrons to the conduction band or to distant atoms. Whether a defect holds a charge was tested only in PBEsol or r²SCAN, so a state that is left out might be held with the Fermi level between r²SCAN's band edge and HSE06's. Both limits lie beyond r²SCAN's own band edges, so such a state could pin the Fermi level sooner. A hole or an electron in a wide orbital that is made of a band's own states is taken to move with that band's edge from r²SCAN to HSE06. The formation energies above include that change, which is 0.58 eV for interstitial Ga (+) and 0.29 eV for interstitial Ga (2+, spin 1/2). Far inside a band, a charge state that wasn't calculated can form first. So may one that the defect doesn't hold at the band's edge. Such a limit can therefore be too hopeful, by up to about 1 eV.", "The remaining notes are on the crystal's structure and ground state.", "The crystal lies 7 meV per atom above another structure of this formula, one from the Materials Project in space group P6_3mc."]}, "run_times": {"this_property": ["Our DFT code, r²SCAN single point (2 atoms, 7×7×7 k-mesh): 3 s on 4 vCPUs (Intel Xeon 6975P-C).", "Our DFT code, HSE06 single point (2 atoms, 7×7×7 k-mesh): 2 s on 16 vCPUs (AMD EPYC).", "Our DFT code, r²SCAN single point with band energies (2 atoms, 9×9×9 k-mesh, bands at 4 k-points): 5 s on 4 vCPUs (AMD EPYC).", "Our DFT code, r²SCAN DFPT Γ-point phonons, permittivity and Born charges with their ground state (2 atoms, 9×9×9 k-mesh, 9×9×9 k-mesh for the density and further k-points of its own for the field's response): 14 s on 4 vCPUs (Intel Xeon Platinum 8124M).", "pydefect, finite-size charge corrections, 107 runs: 2 to 4 s each on 4 vCPUs (AMD EPYC), summing to 4.8 min.", "Our DFT code, r²SCAN DFPT permittivity and Born charges with their ground state (2 atoms, 9×9×9 k-mesh, 9×9×9 k-mesh for the density and further k-points of its own for the field's response): 8 s on 4 vCPUs (Intel Xeon Platinum 8488C).", "Our DFT code, RPA@r²SCAN dielectric matrix at one q-point with its ground state (2 atoms, 16 k-points, 204 empty bands, 150 eV screening cutoff): 1 s on 4 vCPUs (AMD EPYC).", "Our DFT code, DD-RSH-CAM single point (2 atoms, 7×7×7 k-mesh): 3 s on 16 vCPUs (AMD EPYC).", "Its runs, timed or not, include those on the perfect crystal, and any on an element, but not those behind its hull of competing phases."]}}